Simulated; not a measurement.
{"formula": "SiC", "space_group": "P6_3mc", "property": "point defect", "of": {"defect": "Hf on Si's site", "site": ["Si", "2a", 0, 0, 0]}, "method": {"name": "r²SCAN supercell at one k-point, searched from several starting structures in PBEsol, corrected for its size, and set against HSE06's band edges, with the energies of the states that are stable or nearly so from a larger supercell of 184 atoms", "program": "VASP 6.6.1, with our DFT code for the band edges and the permittivity, and pydefect 0.10.1 for the correction", "known_error": "Twenty-nine levels of Ti to Cu, nearly all in tetrahedral semiconductors, were 0.2 eV from measured ones on average, but both in gaps of over 3.5 eV were 0.8 too high; formation energies were 0.5 eV off for Schottky and Frenkel pairs, nearly all in halides, and a like calculation of neutral oxygen vacancies was 0.8 eV off; those tests had no larger supercell and no 4d or 5d guest."}, "notes": ["Where Hf has a partly filled d or f shell, its levels are less sure, since r²SCAN misplaces such a shell.", "Spin–orbit coupling is left out, though it is strong in the 5d shell of Hf, so any level or spin that involves that shell is less sure.", "The remaining notes are on the crystal's structure and ground state.", "A crystal with this formula and space group has been made, but this one began from another, predicted structure, and needn't have the same arrangement of atoms.", "The gap in r²SCAN is typically 20 to 30% too narrow, by our tests."], "caution": "Some of these results are doubtful; see the notes after them.", "structure": {"cell": {"a": 3.078, "c": 10.076}, "sites": [["Si", "2a", 0, 0, 0], ["Si", "2b", "1/3", "2/3", 0.2501], ["C", "2a", 0, 0, 0.1874], ["C", "2b", "1/3", "2/3", 0.4381]], "relaxed_in": "r²SCAN", "starting_structure": "a calculated one from the Alexandria database"}, "values": {"host_band_gap_eV": 3.14, "stable_charges": [0], "transition_levels": [], "formation_energy_with_fermi_level_at_valence_band_top_eV": {"0": 3.04, "-1": 6.62}, "formation_energy_with_fermi_level_in_mid_gap_eV": 3.04, "growth_for_these_energies": {"favours_the_defect": "most", "chemical_potentials_from_elements_at_0_K_eV": {"Hf": -1.64, "Si": -0.07}, "in_equilibrium_with": ["solid HfC from the Materials Project"]}}, "ground_state": {"method": "r²SCAN", "program": "our DFT code", "energy_above_hull_meV_per_atom": 0, "magnetic_order": "none"}, "notes_on_the_results": {"notes": ["Charges from +2 to −2 were calculated, in a supercell of 96 atoms whose images lie 10.1 Å apart. There, at one mean-value k-point, away from Γ, VASP relaxed 42 defect structures with PBEsol, and then, with r²SCAN, the best at each charge that the defect held. A relaxation stops, often at its first step in the second functional, once it is predicted to gain under 4 meV more in the first or 8 meV in the second, and that gain is counted. One that runs out of steps may have up to 50 meV left. The size correction (after Kumagai and Oba) uses a static permittivity of 9.8 to 10.4 by axis. Each of two sites of Si had its own search through the charges. The numbers here are for the site Si1, on which the defect costs least in r²SCAN, to within 0.1 eV, in mid-gap.", "Aligned by the mean electrostatic potential, HSE06's valence-band top lies 0.49 eV below r²SCAN's, and its conduction-band bottom 0.04 eV above r²SCAN's, whose gap is 2.61 eV with the supercell's settings. Unless it is said below, a deep level stays put while those edges move, so its depth changes by that edge's shift.", "With r²SCAN, VASP also relaxed the states that are stable or nearly so in a larger supercell, of 184 atoms whose images lie 13.0 Å apart, and corrected them likewise. That changed their energies by −0.06 eV at 0. The results include those changes, while the structures and any other state's energy are the first cell's. Counting from the valence-band top, the first cell alone gave no level in the gap.", "The defect is neutral at every Fermi level, with no level in the gap. No negative state was found to be stable in the gap (though the crossing (0/−1) lies only 0.44 eV inside the conduction band).", "At a charge of 0, it has 4 C at 2.09 Å, where Si had 4 C at 1.88 Å.", "The levels on the other site are only for information, and are from r²SCAN's energies in the first supercell, counted from HSE06's valence-band top. On Si2 it costs 0.24 eV more in mid-gap, and has no level in the gap.", "With the Fermi level at the valence-band top, the formation energy is 10.56 eV at a charge of −2. By these runs that charge is never stable, and in a larger cell the defect may not keep it.", "At a charge of −1, where it isn't stable, the last carriers may be the band's own, which only so small a cell holds near the defect. An electron that might trap itself beside it wasn't sought. Only the nearest neighbours are listed, so longer bonds may be left out. An element's sites are numbered in the order in which the structure lists them. HSE06 often makes so wide a gap too narrow, by a few tenths of an eV or, in the widest, by over 2 eV, so levels may lie further from one edge or both than is given, and one just inside the true gap may be missed. The edges' error also passes into the formation energies of charged states, and of those with a shallow or localised carrier.", "The functionals r²SCAN and HSE06 agree that this defect stays neutral, with no donor or acceptor level. These results aren't independent: the hybrid starts from r²SCAN's structures and spins and tries no other charge, and r²SCAN takes HSE06's band edges. The defect wasn't calculated in DD-RSH-CAM.", "Across a series of dopants on Si's site in this crystal, r²SCAN, HSE06 and DD-RSH-CAM agree on the trend of the levels that all three give as values. Among 8 dopants, 39 pairs of those levels have the same charges and lie at least 5% of the gap apart in some functional, and all three put 39 of these pairs in the same order. That leaves out any level that one of them doesn't settle, on which they may agree less. On whether a dopant can turn positive, negative, both or neither anywhere in the gap, they agree for 6 of the 8 whose stable charges all three give."]}, "run_times": {"this_property": ["Our DFT code, r²SCAN single point (8 atoms, 192 k-points): 10 s on 4 vCPUs (Intel Xeon).", "Our DFT code, HSE06 single point with band energies (8 atoms, 192 k-points, bands at 2 k-points): 10 s on 16 vCPUs (Intel Xeon).", "Our DFT code, r²SCAN single point with band energies (8 atoms, 300 k-points, bands at 4 k-points): 7 s on 4 vCPUs (Intel Xeon).", "Our DFT code, r²SCAN DFPT Γ-point phonons, permittivity and Born charges with their ground state (8 atoms, 192 k-points, further k-points of its own for the field's response): 13 s on 16 vCPUs (Intel Xeon).", "pydefect, finite-size charge corrections, 44 runs: 2 to 4 s each on 4 vCPUs (AMD EPYC), summing to 1.7 min.", "Its runs, timed or not, include those on the perfect crystal, and any on an element, but not those behind its hull of competing phases."]}}